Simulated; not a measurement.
{"formula": "BeP2", "space_group": "C2/c", "property": "Seebeck coefficient against doping and temperature", "of": {"carriers": "electrons"}, "method": {"name": "Boltzmann equation at a constant relaxation time, on r²SCAN's bands with spin–orbit coupling", "program": "The DFT code and BoltzTraP2 26.3.1", "known_error": "In our only tests with gaps over 1 eV in r²SCAN, on three oxides and TiCoSb, whose gaps reach 2.2 eV, it fell short of all 14 measured coefficients, typically by a third."}, "notes": ["BoltzTraP2 interpolated the bands from 476 k-points that symmetry leaves distinct, and misses further points near the edges by about 3 meV.", "Each mass is that of one parabolic band with as many electrons and the same conductivity or Seebeck coefficient. Those are of the electrons alone, and count the undoped crystal's own among them.", "The values without an axis are for grains of all orientations side by side. In so low a symmetry the axes are the conductivity's principal ones, which are found anew at each doping and temperature.", "While one sign of carrier conducts, the coefficient depends on how the relaxation time changes with energy, and not on its length. The second set of values has scattering in proportion to the density of states, which in doped crystals missed measurements by more, nearly always falling short, and sometimes had the wrong sign.", "The highest power factor is sought among the dopings of 10¹⁷ to 10²¹ per cm³ that give the coefficient the carriers' own sign, and leave the Fermi level within 0.5 eV of the gap.", "Doping only moves the Fermi level in the static crystal's bands, which is crude at 10²¹ per cm³. Phonon drag and polarons are left out, and whether the crystal can be so doped or so heated isn't calculated."], "caution": "Some of these results are doubtful; see the notes after them.", "structure": {"cell": {"a": 10.04, "b": 10.04, "c": 7.923, "beta": 108.42}, "sites": [["Be", "8f", 0.0835, 0.1865, 0.0766], ["Be", "8f", 0.1703, 0.4394, 0.4268], ["P", "4e", 0, 0.0669, 0.25], ["P", "4e", 0, 0.5578, 0.25], ["P", "8f", 0.0807, 0.312, 0.5796], ["P", "8f", 0.166, 0.064, 0.9159], ["P", "8f", 0.2463, 0.3122, 0.2531]], "relaxed_in": "r²SCAN", "starting_structure": "a calculated one from the Materials Project"}, "values": {"net_doping_per_cm3": [1e+18, 1e+19, 1e+20, 1e+21], "seebeck_coefficient_microvolt_per_K": {"300 K": [-534, -337, -154, -52], "600 K": [-631, -434, -242, -95], "900 K": [-605, -492, -298, -127]}, "seebeck_coefficient_with_scattering_by_density_of_states_microvolt_per_K": {"300 K": [-479, -284, -108, -27], "600 K": [-567, -370, -180, -62], "900 K": [-502, -428, -237, -91]}, "seebeck_coefficient_by_axis_microvolt_per_K": {"best conducting": {"300 K": [-530, -333, -150, -53], "600 K": [-624, -426, -236, -97], "900 K": [-617, -490, -298, -134]}, "second": {"300 K": [-529, -333, -153, -58], "600 K": [-633, -435, -245, -100], "900 K": [-601, -496, -302, -131]}, "third": {"300 K": [-544, -347, -161, -46], "600 K": [-639, -441, -248, -85], "900 K": [-595, -489, -293, -115]}}, "conductivity_over_relaxation_time_1e18_per_ohm_m_s": {"300 K": [0.06, 0.6, 5.8, 42], "600 K": [0.052, 0.52, 5.1, 40], "900 K": [0.051, 0.46, 4.5, 39]}, "conductivity_over_relaxation_time_by_axis_1e18_per_ohm_m_s": {"best conducting": {"300 K": [0.071, 0.71, 6.7, 48], "600 K": [0.059, 0.59, 5.7, 46], "900 K": [0.056, 0.51, 5.0, 44]}, "second": {"300 K": [0.058, 0.58, 5.4, 41], "600 K": [0.05, 0.5, 4.8, 40], "900 K": [0.05, 0.45, 4.4, 39]}, "third": {"300 K": [0.05, 0.51, 5.1, 36], "600 K": [0.048, 0.48, 4.7, 35], "900 K": [0.048, 0.43, 4.2, 33]}}, "undoped_seebeck_coefficient_microvolt_per_K": {"600 K": 55, "900 K": 45}, "undoped_seebeck_coefficient_with_scattering_by_density_of_states_microvolt_per_K": {"600 K": 344, "900 K": 211}, "undoped_seebeck_coefficient_by_axis_microvolt_per_K": {"best conducting": {"600 K": -13, "900 K": 38}, "second": {"600 K": 111, "900 K": 83}, "third": {"600 K": 68, "900 K": 10}}, "undoped_conductivity_over_relaxation_time_1e18_per_ohm_m_s": {"600 K": 0.0004, "900 K": 0.023}, "undoped_conductivity_over_relaxation_time_by_axis_1e18_per_ohm_m_s": {"best conducting": {"600 K": 0.00041, "900 K": 0.023}, "second": {"600 K": 0.00041, "900 K": 0.023}, "third": {"600 K": 0.00039, "900 K": 0.021}}, "undoped_carriers_of_each_sign_per_cm3": {"600 K": 3600000000000000.0, "900 K": 2.2e+17}, "fermi_level_above_the_conduction_band_bottom_eV": {"300 K": [-0.09, -0.03, 0.04, 0.21], "600 K": [-0.25, -0.13, 0.0, 0.2], "900 K": [-0.43, -0.25, -0.07, 0.18]}, "conductivity_mass_in_electron_masses": {"300 K": [0.47, 0.47, 0.49, 0.67], "600 K": [0.54, 0.54, 0.56, 0.7], "900 K": [0.61, 0.61, 0.62, 0.72]}, "seebeck_mass_in_electron_masses": {"300 K": [1.4, 1.4, 1.4, 1.8], "600 K": [1.5, 1.5, 1.5, 1.7], "900 K": [1.5, 1.5, 1.6, 1.6]}, "highest_power_factor_over_relaxation_time_1e10_W_per_m_K2_s": {"300 K": 14, "600 K": 39, "900 K": 65}, "doping_at_that_power_factor_per_cm3": {"300 K": 1e+20, "600 K": 5e+20, "900 K": 7e+20}, "seebeck_coefficient_at_that_power_factor_microvolt_per_K": {"300 K": -141, "600 K": -132, "900 K": -150}, "gap_of_these_bands_eV": 1.04}, "ground_state": {"method": "r²SCAN", "program": "dft", "energy_above_hull_meV_per_atom": 0, "magnetic_order": "none"}, "notes_on_the_results": {"notes": ["The undoped crystal's own electrons and holes change the coefficient by 10 μV/K or more up to 10¹⁸ per cm³ at 900 K, and the second set's often at heavier doping and lower temperature too. Those values hang on the gap, and on giving electrons and holes the same relaxation time. r²SCAN usually makes a gap too narrow. HSE06 gives these bands a gap of 1.53 eV.", "The bands have a gap of 1.04 eV, against a gap of 1.06 eV without spin–orbit coupling.", "Within 0.3 eV of their bottom, the conduction bands have minima at a point near k = (0.33, 0, 0.42) (2 valleys), at a point near k = (0, 0.37, 0) (2 valleys, 0.01 eV higher) and at Γ (one valley, shared by 2 bands, 0.14 eV higher). Here k is in the reciprocal axes of the conventional cell. Valleys with a barrier of under 15 meV between them count as one.", "The undoped values hang on the gap, and the coefficient above all on the assumption that electrons and holes have the same relaxation time. At 600 K they hold only for a perfect crystal, since a real one's defects can outnumber so few carriers. At 300 K the gap is too wide for the sums to give them.", "The remaining notes are on the crystal's structure and ground state.", "At its size, the gap in r²SCAN is typically 20 to 40% too narrow, by our tests, and can be under half the real one."]}, "run_times": {"this_property": ["r²SCAN+SOC single point with band energies, 4 runs (24 atoms, 32 k-points): from 35 s (bands at 22 k-points) to 9.4 min (bands at 260 k-points) on 16 vCPUs, summing to 20 min.", "BoltzTraP2, band interpolation and Boltzmann transport (24 atoms, 12 bands, 476 irreducible k-points): 13 s on 4 vCPUs (Intel Xeon).", "BoltzTraP2, band interpolation and search for valleys (24 atoms, 12 bands, 476 irreducible k-points): 11 s on 4 vCPUs (Intel Xeon).", "Together these used 5.2 vCPU-hours."]}}